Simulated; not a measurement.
{"formula": "Cr2PSe6", "space_group": "P-31m", "property": "magnetic ground state among collinear orders", "method": {"name": "r²SCAN+rVV10", "program": "dft", "known_error": "On metals of V to Ni other than oxides and halides in our tests, it told rightly whether a magnet has a net moment or is an antiferromagnet in 82 of 96, made strong magnets' net moments 14% too large on average, and gave moments to 13 of 22 that have no magnetic order. Its competing phases and elements may have used any of our builds. Put on one zero, their energies agreed within 0.13 meV per atom in nine of ten, but about one magnetic run in fifty ended in another state."}, "notes": ["The moments are spins alone, and a site's is that within a sphere whose radius is about 0.4 of its atom's shortest bond.", "Plain r²SCAN's moments in the antiferromagnetic metals that we tested were about right where the measured ones are large, but 1 to 2 μB too high where those are about 2 μB or less. Plain r²SCAN also gives moments, small or large, to many metals that have no magnetic order.", "Without a U, r²SCAN+rVV10 can turn an insulating sulfide or selenide with moments into a metal, as r²SCAN did GaV₄S₈ in our tests, though most such metals had no gap in HSE06 either."], "caution": "Some of these results are doubtful; see the notes after them.", "structure": {"cell": {"a": 6.166, "c": 5.702}, "sites": [["Cr", "2c", "1/3", "2/3", 0], ["P", "1a", 0, 0, 0], ["Se", "6k", 0.3243, 0, 0.2408]], "relaxed_in": "r²SCAN+rVV10", "starting_structure": "a calculated one from the Alexandria database"}, "values": {"magnetic_order": "antiferromagnetic", "kind_of_order_is_decided_in_this_method": true, "net_moment_μB_per_formula_unit": 0.0, "site_moments_μB": {"Cr": [2.69, -2.69], "Se": [0.12, -0.12, 0.06, -0.06, 0.02, -0.02]}, "list_of_orders": [{"order": "the ground state's order (spins opposed in 1/3 of the Cr–Cr pairs at 3.55 Å, none at 5.78 Å and 2/3 at 7.11 Å)", "energy_meV_per_magnetic_atom": -8.4}, {"order": "spins opposed in 2/3 of the Cr–Cr pairs at 3.55 Å, all at 5.78 Å and none at 7.11 Å", "energy_meV_per_magnetic_atom": -1.8}, {"order": "spins opposed in 1/3 of the Cr–Cr pairs at 3.55 Å, none at 5.78 Å and all at 7.11 Å", "energy_meV_per_magnetic_atom": -0.4}, {"order": "spins opposed in 1/3 of the Cr–Cr pairs at 3.55 Å, all at 5.78 Å and all at 7.11 Å", "energy_meV_per_magnetic_atom": -0.4}, {"order": "parallel spins", "energy_meV_per_magnetic_atom": 0}, {"order": "spins opposed in all of the Cr–Cr pairs at 3.55 Å, none at 5.78 Å and all at 7.11 Å", "energy_meV_per_magnetic_atom": 18.5}]}, "ground_state": {"method": "r²SCAN+rVV10", "program": "dft", "energy_above_hull_meV_per_atom": 52}, "notes_on_the_results": {"notes": ["By their coarse meshes of k-points, the list's energies can be several meV off.", "Spins are opposed in 1/3 of the Cr–Cr pairs at 3.56 Å. The spins form (110) layers 3.1 Å apart, two up and two down.", "This is the lowest state found from 14 collinear starts. The list's distances and energies, per Cr, are from rougher runs with fewer k-points, on the structure relaxed from parallel spins. With the two compared states relaxed and with the full k-points, this state lies 14.2 meV per Cr below parallel spins. The list leaves out further states, from +2.0 up.", "In its magnetic order, a distortion strains the crystal by up to 0.5% and shifts atoms by up to 0.07 Å, which is averaged out in the structure that is given."]}}